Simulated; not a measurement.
{"series": "Ions by the loss of Cl from HfCl2X2, in the gas", "what_changes": "the ligand X", "about": "These values are gathered from the members' own records, and the series may have further members that aren't given here. A pair of members is compared in the methods that have both. The methods disagree on it if two put it in opposite orders, each by more than any stated margin, and it's otherwise too close to tell if one is within that margin. Signs are counted likewise. A percentage is null where the mean size is within the margin. Agreement between methods doesn't show that they're right.", "quantities": [{"quantity": "the threshold at 0 K of dissociative attachment, with the electron on what is lost, in eV", "methods_and_checks": ["A threshold is the least energy that an electron has to bring for the parts at rest, with no barrier or resonance calculated, and a negative one means that the step gives out energy. Single points in PySCF, in a triple-zeta basis with diffuse functions (quadruple zeta for CCSD(T)), on ωB97X-D3(BJ) structures, with a shared spin–orbit shift and, unless the value is vertical, zero-point energy. A member may never have been made. Each ion has the lowest form that any start reached. Other isomers weren't searched for, and may lie lower. Thresholds of attachment aren't checked against measurements."], "members": [{"member": "e⁻ + HfCp2Cl2 → HfCp2Cl + Cl⁻ (X = Cp)", "ωB97M-V": 1.08, "PBE0-D3(BJ)": 1.05, "r²SCAN-D4": 1.03, "B2GP-PLYP-D3(BJ)": 1.21}, {"member": "e⁻ + HfH2Cl2 → HfH2Cl + Cl⁻ (X = H)", "ωB97M-V": 1.95, "PBE0-D3(BJ)": 1.95, "r²SCAN-D4": 1.97, "B2GP-PLYP-D3(BJ)": 2.04, "CCSD(T)": 1.99}, {"member": "e⁻ + HfF2Cl2 → HfF2Cl + Cl⁻ (X = F)", "ωB97M-V": 1.71, "PBE0-D3(BJ)": 1.69, "r²SCAN-D4": 1.72, "B2GP-PLYP-D3(BJ)": 1.77, "CCSD(T)": 1.73}, {"member": "e⁻ + HfCl2Br2 → HfClBr2 + Cl⁻ (X = Br)", "ωB97M-V": 1.63, "PBE0-D3(BJ)": 1.66, "r²SCAN-D4": 1.67, "B2GP-PLYP-D3(BJ)": 1.75, "CCSD(T)": 1.67}, {"member": "e⁻ + HfCl2(NH2)2 → HfCl(NH2)2 + Cl⁻ (X = NH2, amido)", "ωB97M-V": 1.82, "PBE0-D3(BJ)": 1.79, "r²SCAN-D4": 1.79, "B2GP-PLYP-D3(BJ)": 1.9, "CCSD(T)": 1.82}, {"member": "e⁻ + HfCl2(NMe2)2 → HfCl(NMe2)2 + Cl⁻ (X = NMe2, dimethylamido)", "ωB97M-V": 1.94, "PBE0-D3(BJ)": 1.89, "r²SCAN-D4": 1.89, "B2GP-PLYP-D3(BJ)": 2.02}, {"member": "e⁻ + HfCl2(OH)2 → HfCl(OH)2 + Cl⁻ (X = OH, hydroxo)", "ωB97M-V": 1.76, "PBE0-D3(BJ)": 1.74, "r²SCAN-D4": 1.74, "B2GP-PLYP-D3(BJ)": 1.83, "CCSD(T)": 1.77}, {"member": "e⁻ + HfCl2(OMe)2 → HfCl(OMe)2 + Cl⁻ (X = OMe, methoxo)", "ωB97M-V": 1.77, "PBE0-D3(BJ)": 1.75, "r²SCAN-D4": 1.75, "B2GP-PLYP-D3(BJ)": 1.85, "CCSD(T)": 1.8}], "agreement": {"margin": 0.05, "all methods": {"on_each_member's_sign": {"agree": 8, "disagree": 0}, "on_each_pair's_order": {"agree": 21, "disagree": 0, "too_close_to_tell": 7}}, "PBE0-D3(BJ) against ωB97M-V": {"on_each_member's_sign": {"agree": 8, "disagree": 0}, "on_each_pair's_order": {"agree": 22, "disagree": 0, "too_close_to_tell": 6}, "mean_difference": -0.0175, "mean_absolute_difference_as_percent_of_the_mean_size": 1.5, "mean_absolute_difference_in_changes_between_members_as_percent_of_their_mean_size": 9.3}, "r²SCAN-D4 against ωB97M-V": {"on_each_member's_sign": {"agree": 8, "disagree": 0}, "on_each_pair's_order": {"agree": 21, "disagree": 0, "too_close_to_tell": 7}, "mean_difference": -0.0125, "mean_absolute_difference_as_percent_of_the_mean_size": 1.8, "mean_absolute_difference_in_changes_between_members_as_percent_of_their_mean_size": 13.8}, "B2GP-PLYP-D3(BJ) against ωB97M-V": {"on_each_member's_sign": {"agree": 8, "disagree": 0}, "on_each_pair's_order": {"agree": 23, "disagree": 0, "too_close_to_tell": 5}, "mean_difference": 0.0888, "mean_absolute_difference_as_percent_of_the_mean_size": 5.2, "mean_absolute_difference_in_changes_between_members_as_percent_of_their_mean_size": 9.6}, "CCSD(T) against ωB97M-V": {"on_each_member's_sign": {"agree": 6, "disagree": 0}, "on_each_pair's_order": {"agree": 11, "disagree": 0, "too_close_to_tell": 4}, "mean_difference": 0.0233, "mean_absolute_difference_as_percent_of_the_mean_size": 1.3, "mean_absolute_difference_in_changes_between_members_as_percent_of_their_mean_size": 15.5}}}, {"quantity": "the threshold at 0 K of dissociative ionisation, in eV", "methods_and_checks": ["A threshold is the least energy that an electron has to bring for the parts at rest, with no barrier or resonance calculated, and a negative one means that the step gives out energy. Single points in PySCF, in a triple-zeta basis with diffuse functions (quadruple zeta for CCSD(T)), on ωB97X-D3(BJ) structures, with a shared spin–orbit shift and, unless the value is vertical, zero-point energy. A member may never have been made. Each ion has the lowest form that any start reached. Other isomers weren't searched for, and may lie lower. The check that follows covers only the members that are marked as within it. On 16 measured thresholds of dissociative ionisation (of halomethanes, three hydrides and three carbonyls), ωB97M-V is off by a mean of 0.25 eV (2.1%), which passes the limit of 3% that was set beforehand, as do its trends."], "members": [{"member": "e⁻ + HfCp2Cl2 → HfCp2Cl⁺ + Cl + 2 e⁻ (X = Cp)", "ωB97M-V": 10.55, "PBE0-D3(BJ)": 10.48, "r²SCAN-D4": 10.6, "B2GP-PLYP-D3(BJ)": 10.58}, {"member": "e⁻ + HfH2Cl2 → HfH2Cl⁺ + Cl + 2 e⁻ (X = H)", "ωB97M-V": 12.94, "PBE0-D3(BJ)": 12.87, "r²SCAN-D4": 13.0, "B2GP-PLYP-D3(BJ)": 12.95, "CCSD(T)": 12.93}, {"member": "e⁻ + HfF2Cl2 → HfF2Cl⁺ + Cl + 2 e⁻ (X = F)", "ωB97M-V": 13.22, "PBE0-D3(BJ)": 13.17, "r²SCAN-D4": 13.25, "B2GP-PLYP-D3(BJ)": 13.24, "CCSD(T)": 13.22}, {"member": "e⁻ + HfCl2Br2 → HfClBr2⁺ + Cl + 2 e⁻ (X = Br)", "ωB97M-V": 12.88, "PBE0-D3(BJ)": 12.79, "r²SCAN-D4": 12.88, "B2GP-PLYP-D3(BJ)": 12.85, "CCSD(T)": 12.86}, {"member": "e⁻ + HfCl2(NH2)2 → HfCl(NH2)2⁺ + Cl + 2 e⁻ (X = NH2, amido)", "ωB97M-V": 11.82, "PBE0-D3(BJ)": 11.74, "r²SCAN-D4": 11.83, "B2GP-PLYP-D3(BJ)": 11.83, "CCSD(T)": 11.82}, {"member": "e⁻ + HfCl2(NMe2)2 → HfCl(NMe2)2⁺ + Cl + 2 e⁻ (X = NMe2, dimethylamido)", "ωB97M-V": 11.49, "PBE0-D3(BJ)": 11.38, "r²SCAN-D4": 11.45, "B2GP-PLYP-D3(BJ)": 11.44}, {"member": "e⁻ + HfCl2(OH)2 → HfCl(OH)2⁺ + Cl + 2 e⁻ (X = OH, hydroxo)", "ωB97M-V": 12.21, "PBE0-D3(BJ)": 12.14, "r²SCAN-D4": 12.23, "B2GP-PLYP-D3(BJ)": 12.22, "CCSD(T)": 12.21}, {"member": "e⁻ + HfCl2(OMe)2 → HfCl(OMe)2⁺ + Cl + 2 e⁻ (X = OMe, methoxo)", "ωB97M-V": 11.86, "PBE0-D3(BJ)": 11.79, "r²SCAN-D4": 11.85, "B2GP-PLYP-D3(BJ)": 11.82, "CCSD(T)": 11.85}], "agreement": {"margin": 0.05, "all methods": {"on_each_member's_sign": {"agree": 8, "disagree": 0}, "on_each_pair's_order": {"agree": 27, "disagree": 0, "too_close_to_tell": 1}}, "PBE0-D3(BJ) against ωB97M-V": {"on_each_member's_sign": {"agree": 8, "disagree": 0}, "on_each_pair's_order": {"agree": 27, "disagree": 0, "too_close_to_tell": 1}, "mean_difference": -0.0763, "mean_absolute_difference_as_percent_of_the_mean_size": 0.6, "mean_absolute_difference_in_changes_between_members_as_percent_of_their_mean_size": 1.9}, "r²SCAN-D4 against ωB97M-V": {"on_each_member's_sign": {"agree": 8, "disagree": 0}, "on_each_pair's_order": {"agree": 27, "disagree": 0, "too_close_to_tell": 1}, "mean_difference": 0.015, "mean_absolute_difference_as_percent_of_the_mean_size": 0.2, "mean_absolute_difference_in_changes_between_members_as_percent_of_their_mean_size": 3.7}, "B2GP-PLYP-D3(BJ) against ωB97M-V": {"on_each_member's_sign": {"agree": 8, "disagree": 0}, "on_each_pair's_order": {"agree": 27, "disagree": 0, "too_close_to_tell": 1}, "mean_difference": -0.005, "mean_absolute_difference_as_percent_of_the_mean_size": 0.2, "mean_absolute_difference_in_changes_between_members_as_percent_of_their_mean_size": 3.3}, "CCSD(T) against ωB97M-V": {"on_each_member's_sign": {"agree": 6, "disagree": 0}, "on_each_pair's_order": {"agree": 14, "disagree": 0, "too_close_to_tell": 1}, "mean_difference": -0.00667, "mean_absolute_difference_as_percent_of_the_mean_size": 0.1, "mean_absolute_difference_in_changes_between_members_as_percent_of_their_mean_size": 1.3}}}, {"quantity": "the threshold at 0 K of dissociative attachment, with the electron on what remains, in eV", "methods_and_checks": ["A threshold is the least energy that an electron has to bring for the parts at rest, with no barrier or resonance calculated, and a negative one means that the step gives out energy. Single points in PySCF, in a triple-zeta basis with diffuse functions (quadruple zeta for CCSD(T)), on ωB97X-D3(BJ) structures, with a shared spin–orbit shift and, unless the value is vertical, zero-point energy. A member may never have been made. Each ion has the lowest form that any start reached. Other isomers weren't searched for, and may lie lower. Thresholds of attachment aren't checked against measurements."], "members": [{"member": "e⁻ + HfCp2Cl2 → HfCp2Cl⁻ + Cl (X = Cp)", "ωB97M-V": 4.28, "PBE0-D3(BJ)": 4.18, "r²SCAN-D4": 4.16, "B2GP-PLYP-D3(BJ)": 4.24}, {"member": "e⁻ + HfH2Cl2 → HfH2Cl⁻ + Cl (X = H)", "note": "In ωB97M-V, HfH2Cl⁻ is a mixture of spins (⟨S²⟩ is 0.19, against 0.00 for a pure singlet), and no energy is corrected for that.", "ωB97M-V": 4.75, "PBE0-D3(BJ)": 4.72, "r²SCAN-D4": 4.75, "B2GP-PLYP-D3(BJ)": 4.85, "CCSD(T)": 4.62}, {"member": "e⁻ + HfF2Cl2 → HfF2Cl⁻ + Cl (X = F)", "ωB97M-V": 4.0, "PBE0-D3(BJ)": 4.05, "r²SCAN-D4": 4.22, "B2GP-PLYP-D3(BJ)": 4.0, "CCSD(T)": 3.87}, {"member": "e⁻ + HfCl2Br2 → HfClBr2⁻ + Cl (X = Br)", "ωB97M-V": 3.84, "PBE0-D3(BJ)": 3.96, "r²SCAN-D4": 4.11, "B2GP-PLYP-D3(BJ)": 3.91, "CCSD(T)": 3.71}, {"member": "e⁻ + HfCl2(NH2)2 → HfCl(NH2)2⁻ + Cl (X = NH2, amido)", "ωB97M-V": 4.86, "PBE0-D3(BJ)": 4.84, "r²SCAN-D4": 4.97, "B2GP-PLYP-D3(BJ)": 4.78, "CCSD(T)": 4.6}, {"member": "e⁻ + HfCl2(NMe2)2 → HfCl(NMe2)2⁻ + Cl (X = NMe2, dimethylamido)", "ωB97M-V": 5.07, "PBE0-D3(BJ)": 5.05, "r²SCAN-D4": 5.16, "B2GP-PLYP-D3(BJ)": 5.05}, {"member": "e⁻ + HfCl2(OH)2 → HfCl(OH)2⁻ + Cl (X = OH, hydroxo)", "ωB97M-V": 4.61, "PBE0-D3(BJ)": 4.56, "r²SCAN-D4": 4.69, "B2GP-PLYP-D3(BJ)": 4.57, "CCSD(T)": 4.44}, {"member": "e⁻ + HfCl2(OMe)2 → HfCl(OMe)2⁻ + Cl (X = OMe, methoxo)", "ωB97M-V": 4.74, "PBE0-D3(BJ)": 4.74, "r²SCAN-D4": 4.86, "B2GP-PLYP-D3(BJ)": 4.72, "CCSD(T)": 4.57}], "agreement": {"margin": 0.05, "all methods": {"on_each_member's_sign": {"agree": 8, "disagree": 0}, "on_each_pair's_order": {"agree": 23, "disagree": 3, "too_close_to_tell": 2}}, "PBE0-D3(BJ) against ωB97M-V": {"on_each_member's_sign": {"agree": 8, "disagree": 0}, "on_each_pair's_order": {"agree": 27, "disagree": 0, "too_close_to_tell": 1}, "mean_difference": -0.00625, "mean_absolute_difference_as_percent_of_the_mean_size": 1.1, "mean_absolute_difference_in_changes_between_members_as_percent_of_their_mean_size": 14.7}, "r²SCAN-D4 against ωB97M-V": {"on_each_member's_sign": {"agree": 8, "disagree": 0}, "on_each_pair's_order": {"agree": 25, "disagree": 1, "too_close_to_tell": 2}, "mean_difference": 0.0962, "mean_absolute_difference_as_percent_of_the_mean_size": 2.8, "mean_absolute_difference_in_changes_between_members_as_percent_of_their_mean_size": 27.5}, "B2GP-PLYP-D3(BJ) against ωB97M-V": {"on_each_member's_sign": {"agree": 8, "disagree": 0}, "on_each_pair's_order": {"agree": 26, "disagree": 1, "too_close_to_tell": 1}, "mean_difference": -0.00375, "mean_absolute_difference_as_percent_of_the_mean_size": 1.0, "mean_absolute_difference_in_changes_between_members_as_percent_of_their_mean_size": 13.4}, "CCSD(T) against ωB97M-V": {"on_each_member's_sign": {"agree": 6, "disagree": 0}, "on_each_pair's_order": {"agree": 12, "disagree": 0, "too_close_to_tell": 3}, "mean_difference": -0.165, "mean_absolute_difference_as_percent_of_the_mean_size": 3.7, "mean_absolute_difference_in_changes_between_members_as_percent_of_their_mean_size": 10.8}}}]}